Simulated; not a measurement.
{"formula": "SO3", "space_group": "Ama2", "property": "orbital make-up of the electronic states", "method": {"name": "r²SCAN+rVV10, with Löwdin's projections of the states", "program": "our DFT code", "known_error": "In our tests on 61 crystals, our DFT code and VASP agreed within 0.05 eV on a centre and 1 point on a share nine times in ten, but another choice of orbitals often changes a share by 10 to 60% of itself, and typically moves a centre by 0.1 eV, or by 0.3 for an early metal's d and 0.7 for a metal's p."}, "notes": ["Our DFT code projects the states on free atoms' orbitals, made orthogonal by Löwdin's method, and our own script averages over energy, so counts and shares are approximate.", "A shell's centre is the mean energy of the middle 80% of its filled states, over all its element's atoms, and its marks are the means around their 10% and 90% points. Its count includes its share of the bonds, so a formally empty shell has one too.", "Energies are from the valence-band top, and states are counted down to −12 eV. A shell may have gaps between its marks, so its centre is a mean and needn't be a level. Weight in a distant band can pull a mark far out, and the centre too.", "The shares of the highest filled and the lowest empty state are means over any states that are degenerate with them. Those within 0.3 eV can differ, since a flatter band nearby can outweigh that state.", "The remaining notes are on the crystal's structure and ground state.", "The gap in r²SCAN+rVV10 is typically 20 to 30% too narrow, by our tests."], "caution": "Some of these results are doubtful; see the notes after them.", "values": {"filled_shells": {"S 3p": {"electrons_per_atom": 1.4, "centre_eV": -5.89, "lower_mark_eV": -10.3, "upper_mark_eV": -2.1}, "O 2p": {"electrons_per_atom": 4.6, "centre_eV": -2.54, "lower_mark_eV": -6.5, "upper_mark_eV": -0.3}}, "shares_within_0.3_eV_of_the_valence_band_top_percent": {"O 2p": 97, "S 3p": 1, "the rest": 2}, "shares_within_0.3_eV_of_the_conduction_band_bottom_percent": {"O 2p": 29, "S 3p": 20, "the rest": 51}, "shares_of_the_highest_filled_state_percent": {"O 2p": 98, "the rest": 2}, "shares_of_the_lowest_empty_state_percent": {"O 2p": 29, "S 3p": 15, "the rest": 56}}, "structure": {"cell": {"a": 4.78, "b": 8.93, "c": 4.71}, "sites": [["S", "4b", 0.25, 0.0951, 0], ["O", "4a", 0, 0, 0.1497], ["O", "4b", 0.25, 0.075, 0.7039], ["O", "4b", 0.25, 0.235, 0.1385]], "relaxed_in": "r²SCAN+rVV10", "starting_structure": "a calculated one from the Open Quantum Materials Database"}, "ground_state": {"method": "r²SCAN+rVV10", "program": "our DFT code", "energy_above_hull_meV_per_atom": 34, "magnetic_order": "none"}, "notes_on_the_results": {"notes": ["What a shell has below the lowest energy that is counted, as in the 2s bands of N, O and F, is left out, so its count can be short. That limit may run through a band here, so the marks and centres of S 3p may depend on it.", "The rest of the states lies in shells that aren't named, such as most elements' outer s, or in no orbital, as between the atoms. At the conduction-band bottom it is so large that the named shells are a poor description.", "The remaining notes are on the crystal's structure and ground state.", "The crystal lies 34 meV per atom above another structure of this formula, a measured one (COD 9010982) in space group P2_1/c."]}, "run_times": {"this_property": ["Our DFT code, r²SCAN+rVV10 single point with density of states (8 atoms, 6×6×6 k-mesh, 2,028-point k-mesh for the density of states): 16 s on 16 vCPUs (AMD EPYC)."]}}